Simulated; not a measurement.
{"formula": "Fe5C2", "space_group": "C2/c", "property": "magnetic moments under pressure", "method": {"name": "r²SCAN, from cells of slightly less and more volume with the shape and atoms relaxed, at 0 K", "program": "dft", "known_error": "In our tests of r²SCAN on three strongly magnetic metals, the net moment's fall with pressure was within 12% of the measured one in two of them, but three times too small in YFe₂, and in 29 crystals whose d ln m/d ln V was 1 or more, another meta-GGA found no magnetic order in half, and typically differed by a factor of two in the rest."}, "notes": ["The remaining notes are on the crystal's structure and ground state.", "r²SCAN puts the magnetic metals Cr, Fe and Co too low in energy beside many of their compounds, so one that has been made can seem unstable, most of all where that element is among its competing phases.", "r²SCAN can give a metal moments that are too large, or that the real one lacks, and can choose the wrong order."], "caution": "Some of these results are doubtful; see the notes after them.", "values": {"log_moment_slope_with_log_volume": 0.82, "hydrostatic_bulk_modulus_GPa": 222}, "structure": {"cell": {"a": 11.335, "b": 4.614, "c": 5.08, "beta": 98.42}, "sites": [["Fe", "4e", 0, 0.0776, 0.25], ["Fe", "8f", 0.0951, 0.42, 0.9152], ["Fe", "8f", 0.2174, 0.0909, 0.3131], ["C", "8f", 0.1126, 0.1911, 0.585]], "relaxed_in": "r²SCAN", "starting_structure": "a calculated one from the Materials Project"}, "ground_state": {"method": "r²SCAN", "program": "dft", "energy_above_hull_meV_per_atom": 173, "magnetic_order": "ferromagnetic"}, "notes_on_the_results": {"notes": ["With 2% less and more volume (steps of 0.02 in ln V), and the shape and atoms relaxed, in the same magnetic order, the pressure changes by +4.70 and −4.18 GPa, which is a bulk modulus of 222 GPa. Each 1% of volume changes a by 0.28%, b by 0.43% and c by 0.30%, and the angles too.", "The integral of the spin density's size, which is 1.83 μB per atom, changes by −1.63% when squeezed and by +1.65% when stretched, so d ln m/d ln V is 0.82. The net moment changes by −0.162 and +0.167 μB per formula unit.", "In this method a strain lowers the structure's energy, so it is mechanically unstable, and these results are for it with its symmetry kept."]}, "run_times": {"this_property": ["r²SCAN relaxation in a fixed cell, 7 runs (14 atoms, 720 k-points, spin-polarised): from 36 s (2 steps) to 5.7 min (5 steps) on 16 vCPUs, summing to 12 min."]}}